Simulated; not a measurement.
{"formula": "Na2In2GeS6", "space_group": "Cc", "property": "relaxed structure and ground state", "method": {"name": "HSEsol", "program": "dft", "in_general": "The crystal is relaxed with density functional theory in a plane-wave PAW code, using HSEsol, a hybrid of PBEsol with a quarter of exact exchange at short range, with spin. DFT starts from a learned potential's guess (PET-MAD or PET-OMat) where that lies near the starting structure, and from the starting structure too where the guess goes far. A few collinear magnetic orders are tried wherever a moment survives, and the relaxation keeps the starting symmetry unless such an order lowers it. All this is at 0 K, for perfectly ordered crystals, without zero-point energy, spin–orbit coupling, a Hubbard U or long-range dispersion forces. Here r²SCAN relaxes each crystal first and searches its magnetic orders. HSEsol then relaxes it again on a coarser k-mesh, and its energy is corrected to the usual mesh by the change that r²SCAN shows between the two. In HSE06, where we tested it, that leaves an error of about 2 meV per atom in an insulator, and up to 20 in a metal. Where both functionals give a crystal no moments and a gap of over 0.15 eV, and r²SCAN shows that the coarser mesh displaces its structure, that is corrected in the same way.", "caveats": ["HSEsol keeps HSE06's screening length, which HSE06's authors chose partly by its agreement with 13 solids' measured band gaps, and this crystal may have been among them."]}, "values": {"volume_Å3_per_atom": 25.14, "density_g_per_cm3": 3.25, "formation_energy_eV_per_atom": -0.867, "band_gap_eV": 3.41, "least_direct_gap_eV": 3.41, "magnetic_order": "none"}, "structure": {"cell": {"a": 12.041, "b": 7.895, "c": 12.28, "beta": 108.6}, "sites": [["Na", "4a", 0, 0.0721, 0], ["Na", "4a", 0.2213, 0.2916, 0.6755], ["In", "4a", 0.0431, 0.4176, 0.3156], ["In", "4a", 0.3606, 0.0582, 0.0115], ["Ge", "4a", 0.2965, 0.2199, 0.256], ["S", "4a", 0.0225, 0.2788, 0.4847], ["S", "4a", 0.2203, -0.0021, 0.8175], ["S", "4a", 0.222, 0.2392, 0.0689], ["S", "4a", 0.2537, 0.4517, 0.3368], ["S", "4a", 0.4218, 0.1953, 0.6303], ["S", "4a", 0.4891, 0.222, 0.307]], "relaxed_in": "HSEsol", "starting_structure": "a measured one from the Crystallography Open Database", "before_relaxation": {"space_group": "Cc", "cell": {"a": 12.165, "b": 7.821, "c": 12.236, "beta": 108.66}, "sites": [["Na", "4a", 0, 0.0716, 0], ["Na", "4a", 0.2191, 0.316, 0.6571], ["In", "4a", 0.0347, 0.4207, 0.3075], ["In", "4a", 0.3517, 0.0651, 0.0025], ["Ge", "4a", 0.2895, 0.2224, 0.2519], ["S", "4a", 0.0154, 0.2778, 0.4767], ["S", "4a", 0.2127, 0.0024, 0.807], ["S", "4a", 0.2176, 0.2513, 0.0634], ["S", "4a", 0.2451, 0.4546, 0.3344], ["S", "4a", 0.4148, 0.1922, 0.6213], ["S", "4a", 0.4804, 0.2276, 0.3013]]}}, "measured": ["Measured at an unlisted temperature: a = 12.165 Å, b = 7.821 Å, c = 12.236 Å and β = 108.66° (Yohannan and Vidyasagar, Journal of Solid State Chemistry, 2016; COD 1561503). The relaxed volume is 0.3% larger. In the measured cell, the relaxed fractional coordinates put every atom within 0.25 Å of its measured place."], "notes_on_the_results": {"notes": ["Relaxed Na₂In₂GeS₆: space group Cc, 22 atoms in the primitive cell, 25.14 Å³ per atom, 3.25 g/cm³", "Neighbours: Na1 has 5 S at 2.79 to 3.01 Å [distorted NaS₅ trigonal bipyramid]. Na2 has 4 S (1 at 2.75, 2 at 2.77 and 1 at 2.90 Å) [NaS₄, with angles of 94 to 121°]. In1 and In2 have 4 S at 2.43 to 2.49 Å [InS₄ tetrahedron, angles 94 to 116°]. Ge has 4 S (2 at 2.19, 1 at 2.20 and 1 at 2.22 Å) [GeS₄ tetrahedron, angles 104 to 115°]. S1 and S5 have 2 In at 2.43 to 2.45 Å (100 to 103° apart) and 2 Na at 2.75 to 2.80 Å. S2, S3 and S6 have 1 Ge at 2.19 to 2.20 Å, 1 In at 2.46 to 2.49 Å (Ge–S–In 100 to 104°) and 1 Na at 2.84 to 2.90 Å. S4 has 1 Ge at 2.22 Å, 1 In at 2.48 Å and 2 Na at 2.77 and 3.01 Å. The shortest In–Ge distance is 3.57 Å, Na–Ge 3.60 Å, In–In 3.75 Å and Na–In 3.90 Å.", "DFT ends in this structure both from the starting structure and from a learned potential's guess. Those two relaxations were in r²SCAN, from whose result HSEsol went on.", "Formation energy: −0.867 eV per atom, from bcc Na (space group Im-3m), tetragonal In (space group I4/mmm), Ge (space group Fd-3m) and orthorhombic S₈ (space group Fddd).", "Magnetism: no moments.", "r²SCAN had relaxed the crystal to 25.74 Å³ per atom.", "Band gap (HSEsol): 3.41 eV, direct, at Γ. On this structure r²SCAN's gap is 2.88 eV, and direct."]}, "run_times": {"this_calculation": ["The learned potential PET-MAD, first guess at the structure, which DFT may not use (22 atoms): 15 s on 4 vCPUs (AMD EPYC).", "r²SCAN single point, 4 runs (22 atoms): from 10 s (75 k-points) to 13 s (24 k-points, spin-polarised) on 16 vCPUs, summing to 46 s.", "r²SCAN single point (22 atoms, 15 k-points): 12 s on 4 vCPUs (AMD EPYC).", "r²SCAN relaxation, 2 runs (22 atoms): 12 s (24 k-points, 5 steps) and 13 s (15 k-points, 8 steps) on 16 vCPUs.", "HSEsol relaxation (22 atoms, 15 k-points, 4 steps): 8.9 min on 16 vCPUs (AMD EPYC).", "r²SCAN single point with band energies, 2 runs (22 atoms, 24 k-points): 7 s (bands at 11 k-points) and 17 s (bands at 50 k-points) on 16 vCPUs (AMD EPYC).", "HSEsol single point (22 atoms, 24 k-points): 1.7 min on 32 vCPUs (AMD EPYC).", "Together these used 3.7 vCPU-hours."]}}